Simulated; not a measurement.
{"formula": "CaAg7Al5", "space_group": "Imm2", "property": "orbital make-up of the electronic states", "method": {"name": "r²SCAN, with Löwdin's projections of the states", "program": "our DFT code", "known_error": "In our tests on 61 crystals, our DFT code and VASP agreed within 0.05 eV on a centre and 1 point on a share nine times in ten, but another choice of orbitals often changes a share by 10 to 60% of itself, and typically moves a centre by 0.1 eV, or by 0.3 for an early metal's d and 0.7 for a metal's p."}, "notes": ["Our DFT code projects the states on free atoms' orbitals, made orthogonal by Löwdin's method, and our own script averages over energy, so counts and shares are approximate.", "A shell's centre is the mean energy of the middle 80% of its filled states, over all its element's atoms, and its marks are the means around their 10% and 90% points. Its count includes its share of the bonds, so a formally empty shell has one too.", "Energies are from the Fermi level, and states are counted down to −12 eV, or −17 for Al 3p. A shell may have gaps between its marks, so its centre is a mean and needn't be a level. Weight in a distant band can pull a mark far out, and the centre too.", "Densities of states are of both spins, and are converged to about 5%, except beside narrow peaks and in dips. Those at the Fermi level are averaged over about 0.1 eV, so beside a steep edge they take in its tail.", "The rest of the states lies in shells that aren't named, such as most elements' outer s, or in no orbital, as between the atoms. Most metals' empty p shells aren't projected on, so their neighbours' counts and shares take in part of that weight.", "The empty d shell of Ca is projected on for the shares, and not for the counts.", "The d shell of Ca is wide enough to take in part of the neighbours' states, so its weight at the Fermi level can be too high."], "values": {"filled_shells": {"Ag 4d": {"electrons_per_atom": 9.8, "centre_eV": -5.51, "lower_mark_eV": -6.6, "upper_mark_eV": -4.3}, "Al 3p": {"electrons_per_atom": 2.7, "centre_eV": -3.69, "lower_mark_eV": -7.6, "upper_mark_eV": -0.7}}, "states_at_the_fermi_level_per_eV_per_atom": 0.29, "mean_states_per_eV_per_atom_in_ranges_from_the_fermi_level": {"−1.5 to 0 eV": 0.3, "−0.3 to 0 eV": 0.28, "0 to 0.3 eV": 0.29, "0 to 1.5 eV": 0.29}, "shares_at_the_fermi_level_percent": {"Al 3p": 40, "Ca 3d": 14, "Ag 4d": 9, "the rest": 38}, "states_at_the_fermi_level_per_eV_per_atom_of_its_element": {"Ca 3d": 0.52, "Ag 4d": 0.048, "Al 3p": 0.3}}, "structure": {"cell": {"a": 5.381, "b": 9.288, "c": 9.173}, "sites": [["Ca", "2a", 0, 0, 0], ["Ag", "2a", 0, 0, 0.3355], ["Ag", "2a", 0, 0, 0.6535], ["Ag", "2b", 0, 0.5, 0.2788], ["Ag", "4d", 0, 0.2911, 0.5083], ["Ag", "4d", 0, 0.344, 0.9989], ["Al", "2b", 0, 0.5, 0.7272], ["Al", "8e", 0.249, 0.2537, 0.255]], "relaxed_in": "r²SCAN", "starting_structure": "a calculated one from the Alexandria database"}, "ground_state": {"method": "r²SCAN", "program": "our DFT code", "energy_above_hull_meV_per_atom": 1, "magnetic_order": "none"}, "notes_on_the_results": {"notes": ["Within 1.5 eV of the Fermi level the density of states, per eV and atom and averaged over about 0.1 eV, is highest (0.34) at −1.15 eV. Within 1.5 eV of the Fermi level it is lowest (0.19) at +0.60 eV."]}, "run_times": {"this_property": ["Our DFT code, r²SCAN single point with density of states, 2 runs (13 atoms, 8×8×8 k-mesh, 14×14×14 k-mesh for the density of states): 94 to 98 s each on 16 vCPUs (AMD EPYC).", "Of these, the runs added for the analysis of the shells (methods run: r²SCAN) used 26 vCPU-minutes.", "Of these, the runs added for the analysis of the Fermi level (methods run: r²SCAN) used 25 vCPU-minutes.", "A calculation may also rest on runs that weren't added for it."]}}